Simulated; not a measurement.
{"subject": "Segregation of Cl in place of Al to the coincidence interface of Al3Sc(111) with N-terminated WC-type TaN(0001)", "series": ["Guests in place of Al at the coincidence interface of Al3Sc(111) with N-terminated WC-type TaN(0001), in which the guest changes", "Cl in place of Al at the interfaces of Al3Sc (L12), in which the other material or the faces that meet changes"], "method": "Plane-wave PAW r²SCAN, at a cutoff of 510 eV, with no spin–orbit coupling, zero-point energy or entropy. The periodic cell has 156 sites and one guest for every 0.87 nm² of the interface, 10.0 Å from its images. Its size is fixed, and its second interface, whose atoms are held, is 13.1 Å away across the Al3Sc. The learned potential PET-MAD proposed forms at the interface from 20 starts. r²SCAN relaxed 2 of those forms, mostly the likeliest to be lowest. The perfect crystal, in a cell of 108 sites, was searched likewise. Throughout, the perfect crystal included, the guest replaces one Al atom. It may prefer another sort of site, which isn't compared here. A guest beside a vacancy wasn't tried, and a large one may lie lower there. Nor was it tried on the sites of the TaN or inside that, where it may lie lower. Relaxations ran to 0.015 eV/Å, looser than the program's default, on 4 k-points with a Gaussian smearing of 0.25 eV. Each energy is a single point on 28 k-points, at a smearing of 0.15 eV, with a search for lower electronic states, extrapolated to no smearing. In those the program solves a few k-points and interpolates to the rest, which isn't its default, and the search's trials take a coarser mesh. The other cells' meshes are about as dense. The other methods are such single points on r²SCAN's lowest structures, scaled to their own volume of Al3Sc: PBEsol (480 eV, lengths × 0.9961) and RPBE (480 eV, lengths × 1.0128). Neighbours are an element's atoms up to 1.25 times as far as its nearest. A Bader charge is left out where the program warned that the basins are ill-defined. A segregation energy is a form's energy less that of the guest's lowest form in the perfect crystal, so a negative one means that the interface binds it. Whether the guest would dissolve or precipitate isn't tested.", "known_errors": "In our tests on 6 cases at interfaces, twice the area moved the lowest segregation energy by 0.04 eV on average (8% of the mean size, and at most 0.11 eV), and the change in the work of separation by 0.07 eV on average (8% of the mean size, and at most 0.18 eV). Harder searches on other potentials found a form over 0.05 eV lower, in the bulk or at the interface, in none of 20 random cases, and on the faces in 4 of 20. None of those tests had a compound wire or SiO2. ", "lab_check": "Too few measurements could be compared to pass or fail our segregation energies at interfaces. Against the only one, a loosely measured enthalpy at Al's interface with Al₂O₃, r²SCAN bound the guest too weakly, by 57% of the measured size.", "clean_interface": {"method": "r²SCAN", "surface_cells_of_wire_and_partner": [1, 4], "angle_between_their_shortest_lattice_vectors_deg": 0.0, "wire_strain_percent": 0, "partner_principal_strains_percent": [-1.6, -1.6], "wire_thickness_A": 13.1, "partner_thickness_A": 9.9, "wire_atoms_in_a_full_layer": 12, "wire_atoms_added_at_the_interface": 0, "wires_outer_layers": [{"atoms": 12, "spacing_from_the_partners_first_layer_A": 1.2}], "pairs_across_the_interface": {"Al-N": {"shortest_A": 2.01, "within_2.3_A": {"pairs_per_nm2": 31.1, "mean_A": 2.02}}, "Al-Ta": {"shortest_A": 3.06, "within_3.49_A": {"pairs_per_nm2": 31.1, "mean_A": 3.08}}, "Sc-N": {"shortest_A": 2.17, "within_2.89_A": {"pairs_per_nm2": 10.4, "mean_A": 2.17}}, "Sc-Ta": {"shortest_A": 3.2, "within_4.08_A": {"pairs_per_nm2": 10.4, "mean_A": 3.2}}}, "work_of_separation_J_m2": 5.52, "work_of_parting_one_layer_within_the_wire_J_m2": 2.63, "found_by": "learned potentials' searches over translations and the number of the wire's formula units, with the lowest forms relaxed in r²SCAN. The orientation and termination were chosen, and the interface was kept sharp."}, "in_the_perfect_crystal": [{"form": "in place of Al", "r²SCAN": {"site_without_the_guest": {"neighbours": "4 Sc at a mean 2.89 Å and 8 Al at a mean 2.89 Å", "Voronoi_volume_A3": 17.1}, "guest_off_that_site_A": 0.39, "guest_to_neighbours_A": {"Al": [2.73, 2.76, 2.87, 2.89, 3.19, 3.21, 3.28, 3.3], "Sc": [2.74, 2.84, 2.89, 3.0]}, "guest_Voronoi_volume_A3": 18.1, "largest_move_of_the_host_A": 0.17, "guest_Bader_charge_e": -1.0}}], "at_the_interface": [{"form": "in place of Al, 1.5 Å from the plane (the tightest site)", "such_places_per_nm2": 10.37, "r²SCAN": {"site_without_the_guest": {"neighbours": "3 N at a mean 2.02 Å", "Voronoi_volume_A3": 12.8}, "guest_off_that_site_A": 0.92, "guest_to_neighbours_A": {"Al": [2.47, 2.48, 3.03, 3.04], "Sc": [2.47, 2.88, 2.9], "N": [2.71, 2.8, 2.81]}, "guest_Voronoi_volume_A3": 15.4, "largest_move_of_the_host_A": 0.31, "guest_Bader_charge_e": -1.03, "segregation_energy_eV": -1.06}}, {"form": "in place of Al, 2.2 Å from the plane (the roomiest site)", "such_places_per_nm2": 10.37, "r²SCAN": {"site_without_the_guest": {"neighbours": "4 Sc at a mean 2.87 Å, 8 Al at a mean 2.91 Å and 3 N at a mean 3.94 Å", "Voronoi_volume_A3": 17.2}, "guest_off_that_site_A": 0.77, "guest_to_neighbours_A": {"Sc": [2.45, 2.95, 2.96], "Al": [2.45, 2.46, 3.0, 3.01], "N": [3.11, 3.31, 3.31]}, "guest_Voronoi_volume_A3": 17.9, "largest_move_of_the_host_A": 0.14, "segregation_energy_eV": -0.49}}], "lowest_form": {"segregation_energy_eV": {"r²SCAN": -1.06, "PBEsol": -0.79, "RPBE": -0.88}, "agreement": "The methods agree on the sign. In r²SCAN, PBEsol and RPBE the interface binds the guest. They span 0.27 eV, or 25% of the largest."}, "cohesion": {"method": "The cell is parted between its two materials by 13 Å of vacuum, with a dipole correction, and relaxed. The change in the work of separation is the guest's energy on the faces less that in its lowest form at the interface (Rice and Wang's measure), so a positive one strengthens it and a negative one embrittles it. This is ideal brittle parting, with no plasticity, and it matters only as far as the guest gathers there. r²SCAN relaxed 6 forms on the faces, all but one from the potential. The two materials stay joined at the cell's second interface.", "lab_check": "This sort missed its lab check, of the sign of a guest's effect on adhesion. With the guest in the lowest form that counted on either face, r²SCAN (in some cases r²SCAN+rVV10) had the right sign in 12 of 13 cases where it lowers a measured adhesion, and in 6 of 11 where it raises one (3 of 11 before we found values on oxides' faces unsound, and stopped counting them). With the guest kept on the wire's face those were 9 of 13 and 9 of 11. Most of the measurements are loose, and a bare face can be far more reactive than a real one.", "doubts": ["Some of these results are doubtful; see the notes after them."], "with_the_guest_on_the_face_of_the_wire": {"form": "1.7 Å beyond the outermost plane of the face of Al3Sc, with one Al site left empty 2.7 Å away", "r²SCAN": {"site_without_the_guest": {"neighbours": "6 Al at a mean 2.91 Å and 3 Sc at a mean 2.94 Å"}, "guest_off_that_site_A": 2.68, "guest_to_neighbours_A": {"Al": [2.34], "Sc": [2.47]}, "largest_move_of_the_host_A": 0.22, "guest_Bader_charge_e": -0.84, "change_in_work_function_eV": -0.09, "segregation_energy_eV": -3.38}, "change_in_work_of_separation_eV_per_guest": {"r²SCAN": -2.31, "PBEsol": -2.06, "RPBE": -2.17}}, "with_the_guest_on_the_face_of_the_other_material": {"form": "on an atom of Ta that has come out through the N layer of the face of TaN, with one Al site left empty on the other face", "r²SCAN": {"site_without_the_guest": {"neighbours": "6 Al at a mean 2.91 Å and 3 Sc at a mean 2.94 Å"}, "guest_to_neighbours_A": {"Ta": [2.29]}, "largest_move_of_the_host_A": 0.2, "guest_Bader_charge_e": -0.57, "change_in_work_function_eV": 1.54}}, "notes_on_the_results": {"doubts": ["Relaxed again without the guest, the host of the form on the TaN ends in another form, 1.42 eV below the clean parted cell in r²SCAN. The guest's energies there count from that host. If it takes that form only once the guest has gone, they're too high by as much.", "The clean Al3Sc parts more easily within itself, so this isn't where the joint would break, and its own atoms may also gain by staying on the other face.", "So its faces are metastable, and the value of a guest that disturbs them is unsure by up to about 1.4 eV."]}}, "structure": {"about": "The lowest form at the interface, relaxed in r²SCAN, in Å, from the guest outwards. The interface is normal to z.", "cell": [[8.669, 5.005, 0.0], [-8.669, 5.005, 0.0], [-2.89, 1.668, 22.965]], "atoms": "Cl 0.00 0.00 0.00; Al -1.41 -0.99 -1.78; Sc 1.64 -0.93 -1.61; Al 0.16 1.73 -1.77; N -1.48 0.87 2.10; N 0.14 -1.77 2.16; N 1.62 0.78 2.16; Sc -1.29 -2.45 0.79; Sc 1.48 2.37 0.79; Al -2.87 0.02 0.98; Al -1.44 2.50 0.98; Al 1.52 -2.54 0.99; Al 2.97 -0.02 0.99; Al -2.71 1.58 -1.48; Al 0.12 -3.40 -1.50; Al 3.01 1.61 -1.50; Ta -1.34 -0.86 3.46; Ta 0.09 1.61 3.46; N -2.83 -1.67 2.08; N 0.04 3.30 2.08; Ta 1.52 -0.87 3.49; N 2.94 -1.68 2.10; Sc -1.35 0.79 -3.94; Al 0.13 -1.71 -3.94; Al 1.56 0.77 -3.95; Sc -4.21 -0.89 -1.52; Al 3.01 -3.41 -1.53; Ta -2.83 1.65 3.51; Al 4.47 -0.89 -1.53; N -4.28 0.78 2.10; N -2.80 3.34 2.10; Ta 0.09 -3.39 3.50; Ta 2.99 1.64 3.50; N 4.45 0.82 1.99; Al -4.23 -2.46 0.92; Al 0.03 4.92 0.92; Sc -4.29 2.49 0.74; Al -2.85 -1.72 -3.96; N -1.36 0.80 4.93; Al 0.07 3.34 -3.96; N 0.08 -1.71 4.95; N 1.53 0.80 4.94; Al 3.00 -1.72 -3.95; Ta -4.25 -0.87 3.51; Ta -2.79 -3.36 3.49; Ta -1.36 4.14 3.51; Ta 1.53 4.12 3.49; Ta 4.42 -0.87 3.50; Al -5.66 -0.09 0.91; Al -4.23 0.78 -3.90; Al -1.34 -4.20 -3.89; Al 2.97 3.28 -3.89; Sc 1.55 -4.20 -3.86; Sc 4.43 0.78 -3.86; N -2.79 -1.70 4.94; N 0.09 3.29 4.94; Al 5.93 -0.03 0.91; N 2.98 -1.71 4.95; Al 5.87 1.60 -1.48; N -5.68 -1.70 2.07; Al 0.12 -0.05 -6.29; Ta -1.36 -0.87 6.38; N -4.26 0.80 4.96; Ta 0.09 1.63 6.38; N -2.81 3.31 4.96; Ta 1.53 -0.87 6.39; N -1.36 -4.20 4.95; N 4.43 0.80 4.95; Ta -5.70 1.63 3.50; Al -2.80 -0.05 -6.29; Al -1.35 2.47 -6.29; Sc -1.35 -2.55 -6.27; Sc 1.54 2.46 -6.27; Al 1.55 -2.55 -6.28; Al 2.99 -0.05 -6.28; Ta -2.80 1.63 6.39; Ta 0.09 -3.37 6.39; Ta 2.98 1.63 6.39; Al 5.89 -1.71 -3.91; Al -7.11 -0.86 -1.48; N -7.14 0.76 1.99; Sc 7.34 -0.90 -1.52; N 7.31 0.78 2.07; Ta -4.25 -0.87 6.39; Ta -1.36 4.13 6.39; N -5.70 -1.70 4.95; Ta -2.80 -3.37 6.39; Ta 4.42 -0.87 6.39; N -1.36 0.80 7.83; Al -4.24 -2.55 -6.27; N 0.08 -1.71 7.84; N 1.53 0.80 7.84; Al 0.10 -5.04 -6.28; Sc 4.44 -2.55 -6.27; Al -5.67 -0.05 -6.27; N -2.80 -1.71 7.84; N 0.09 3.30 7.84; N 2.98 -1.71 7.84; Al 5.89 -0.05 -6.26; Ta -5.69 1.63 6.39; N -7.13 0.79 4.95; Al -1.35 -0.91 -8.60; Al 0.12 1.64 -8.60; Sc 1.54 -0.88 -8.71; N -4.25 0.80 7.84; N -2.81 3.30 7.84; N -1.36 -4.21 7.84; N 4.42 0.80 7.83; Al -2.82 1.64 -8.60; Al 0.07 -3.36 -8.60; Al 2.96 1.64 -8.60; Ta -1.36 -0.88 9.29; Ta 0.09 1.63 9.29; Ta 1.53 -0.87 9.28; Ta -7.14 -0.87 6.39; Al -2.77 -3.37 -8.60; Al 1.54 4.10 -8.60; Al 3.01 -3.37 -8.60; Al 4.43 -0.90 -8.60; Sc -4.24 -0.88 -8.71; N -5.69 -1.71 7.84; Ta -2.81 1.63 9.29; Ta 0.08 -3.37 9.29; Ta 2.97 1.63 9.29; Ta -4.25 -0.87 9.28; Ta -1.36 4.13 9.28; Ta -2.80 -3.37 9.29; Ta 4.42 -0.88 9.29; N -7.14 0.80 7.83; N -1.36 0.80 10.65; N 0.13 -1.68 10.72; N 1.53 0.75 10.72; Sc -1.36 0.80 -10.87; Ta -5.69 1.63 9.29; N -2.85 -1.68 10.72; N 0.04 3.32 10.72; Al 0.12 -1.69 -11.11; Al 1.53 0.76 -11.11; N 2.93 -1.68 10.72; Sc 7.32 -0.88 -8.71; N -4.25 0.75 10.72; N -2.76 3.32 10.72; N 4.42 0.80 10.65; Al -2.83 -1.69 -11.11; Al 0.06 3.31 -11.11; Al 2.95 -1.69 -11.11; Ta -7.14 -0.88 9.29; Sc 1.53 -4.21 -10.87; Sc 4.42 0.80 -10.87; Al -4.25 0.76 -11.11; N -5.65 -1.68 10.72; N -1.36 5.75 10.72; Al -5.66 -1.69 -11.11; Al 5.89 -1.69 -11.11; N -7.14 0.80 10.65; Al 7.31 0.76 -11.11"}, "run_times": ["relaxations with the learned potential PET-MAD, which propose the guest's sites, 3 runs (108 to 156 atoms): 120 to 198 s each on 16 vCPUs (AMD EPYC, Intel Xeon).", "r²SCAN relaxation, 14 runs (108 to 156 atoms): 79 to 1,283 s each on 8 vCPUs (AMD EPYC, Intel Xeon).", "r²SCAN single point, with a search for lower electronic states, in the DFT code, 2 runs (108 atoms): 346 to 355 s each on 8 vCPUs (AMD EPYC, Intel Xeon).", "PBEsol stresses of the perfect crystal, for its lattice, in the DFT code (4 atoms): 5 s on 16 vCPUs (AMD EPYC).", "PBEsol single point, with a search for lower electronic states, in the DFT code, 2 runs (108 atoms): 118 to 137 s each on 8 vCPUs (AMD EPYC, Intel Xeon).", "RPBE stresses of the perfect crystal, for its lattice, in the DFT code (4 atoms): 5 s on 16 vCPUs (AMD EPYC).", "RPBE single point, with a search for lower electronic states, in the DFT code, 2 runs (108 atoms): 133 to 166 s each on 8 vCPUs (AMD EPYC, Intel Xeon).", "r²SCAN single point, with a search for lower electronic states, in the DFT code, 3 runs (156 atoms): 719 to 1,086 s each on 16 vCPUs (AMD EPYC).", "PBEsol single point, with a search for lower electronic states, in the DFT code, 4 runs (156 atoms): 22 to 47 s each on one H100.", "PBEsol single point, with a search for lower electronic states, in the DFT code, 2 runs (156 atoms): 28 to 46 s each on one H200.", "RPBE single point, with a search for lower electronic states, in the DFT code, 4 runs (156 atoms): 23 to 100 s each on one H100.", "RPBE single point, with a search for lower electronic states, in the DFT code, 2 runs (156 atoms): 23 to 92 s each on one H200.", "r²SCAN single point, with a search for lower electronic states, in the DFT code (156 atoms): 187 s on one H200.", "r²SCAN single point, with a search for lower electronic states, in the DFT code, 3 runs (156 atoms): 78 to 205 s each on one H100."]}